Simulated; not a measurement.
{"formula": "BaYMgNbO6", "space_group": "P1", "property": "electronic permittivity and Born charges", "method": {"name": "HSE06 perturbation theory, with the ions held, on the structure from r²SCAN", "program": "dft", "known_error": "In our tests of HSE06 on 19 crystals without moments, the electronic permittivity was typically 2% from the measured one, and at worst 35% too low."}, "notes": ["The indices and the reflectance, at normal incidence, hold well below the gap and above the vibrations, and the polarisability is by Clausius and Mossotti's relation. A single permittivity is a mean over directions, and the single index and the reflectance follow from the mean electronic permittivity. The principal indices are listed lowest first, and the birefringence is their spread.", "Tensors have x along a and y in the plane of a and b, and a Born tensor is that of the atom at its site's listed position, with a row for each direction of the field. An element's sites are numbered in the structure's order.", "The structure's stability wasn't tested in HSE06.", "The remaining notes are on the crystal's structure and ground state.", "In a wide-gap oxide of Ti, V, Nb, Ta, Mo or W, the gap in r²SCAN is typically 0 to 15% below the measured edge of absorption, by our tests."], "structure": {"cell": {"a": 5.632, "b": 5.629, "c": 5.639, "alpha": 90.72, "beta": 118.94, "gamma": 119.8}, "sites": [["Ba", "1a", 0, 0, 0], ["Y", "1a", 0.003, 0.5294, 0.4745], ["Mg", "1a", 0.5039, 0.2551, 0.7528], ["Nb", "1a", 0.5042, 0.7502, 0.2547], ["O", "1a", 0.0132, 0.5259, 0.0676], ["O", "1a", 0.4436, 0.901, 0.9331], ["O", "1a", 0.4495, 0.5404, 0.5339], ["O", "1a", 0.5078, 0.4574, 0.0699], ["O", "1a", 0.6213, 0.1138, 0.4898], ["O", "1a", 0.9969, 0.9389, 0.4874]], "relaxed_in": "r²SCAN", "starting_structure": "a calculated one from the Alexandria database"}, "values": {"electronic_permittivity": 4.1, "refractive_index": 2.03, "principal_refractive_indices": [2.001, 2.025, 2.049], "birefringence": 0.048, "reflectance_below_the_gap": 0.115, "electronic_polarisability_Å3_per_formula_unit": 15.5, "electronic_permittivity_tensor": [[4.19, -0.01, 0.02], [-0.01, 4.07, -0.05], [0.02, -0.05, 4.04]], "born_charges_e": [{"site": "Ba", "mean": 2.69, "tensor": [[2.63, 0.1, 0.06], [0.22, 2.79, 0.06], [0.11, 0.12, 2.66]]}, {"site": "Y", "mean": 3.82, "tensor": [[4.14, -0.2, 0.13], [0.24, 3.69, -0.3], [0.13, 0.1, 3.64]]}, {"site": "Mg", "mean": 2.59, "tensor": [[2.51, 0.14, 0], [-0.18, 2.59, 0.17], [0.01, -0.13, 2.66]]}, {"site": "Nb", "mean": 5.86, "tensor": [[6.19, 0.04, -0.05], [-0.43, 5.74, -0.05], [-0.14, -0.41, 5.66]]}, {"site": "O1", "mean": -2.47, "tensor": [[-3.16, -0.56, -0.32], [-0.39, -2.11, -0.13], [-0.4, -0.08, -2.14]]}, {"site": "O2", "mean": -2.52, "tensor": [[-1.91, -0.13, -0.02], [-0.1, -2.37, 0.95], [0.02, 0.82, -3.29]]}, {"site": "O3", "mean": -2.48, "tensor": [[-2.29, -0.4, 0.16], [-0.35, -2.55, 0.6], [0.23, 0.69, -2.59]]}, {"site": "O4", "mean": -2.49, "tensor": [[-2.89, 0.63, 0.28], [0.67, -2.55, -0.52], [0.35, -0.5, -2.03]]}, {"site": "O5", "mean": -2.52, "tensor": [[-2.16, 0.46, 0.37], [0.4, -3.16, -0.64], [0.35, -0.59, -2.24]]}, {"site": "O6", "mean": -2.48, "tensor": [[-3.05, -0.1, -0.61], [-0.09, -2.07, -0.14], [-0.65, 0, -2.32]]}]}, "ground_state": {"method": "r²SCAN", "program": "dft", "energy_above_hull_meV_per_atom": 87, "magnetic_order": "none"}, "run_times": {"this_property": ["HSE06 single point (10 atoms, 3×3×3 k-mesh): 15 s on 16 vCPUs (Intel Xeon).", "HSE06 DFPT permittivity and Born charges with their ground state (10 atoms, 3×3×3 k-mesh, further k-points of its own for the field's response): 53 s on 16 vCPUs (Intel Xeon).", "Together these used 18 vCPU-minutes."]}}